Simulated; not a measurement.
{"material": "amorphous Sc₀.₇In₀.₃O₁.₅ on GaN", "family": "amorphous insulators on GaN and silicon carbide", "design": {"channel": "GaN", "host": "Sc", "guest": "In", "share": 0.3, "nitrogen": 0}, "what": "one cell of amorphous Sc₀.₇In₀.₃O₁.₅", "formula": "In13Sc31O66", "method": "Quenched from the melt with the learned potential PET-MAD, which also gave the vibrations, and relaxed with its cell in r²SCAN (our DFT code). The gap with vibrations is from one snapshot, so its difference from the gap at rest is noisy. A gap is at Γ. It passes over one filled level for every 20 anions, and up to as many empty ones that are spread over fewer than ten atoms. Our DFT code is version 0.2.0, and VASP is version 6.6.1, in our patched build r10. PET-MAD gives forces in two ways, as the gradient of its energy and by a quicker direct prediction, which needn't agree with it. This cell was quenched with the gradient, and the glasses in the method's own check against measurements with the direct forces. The optical permittivity is from r²SCAN in VASP.", "check_against_measurements": {"summary": "Barriers for holes were compared with 18 photoemission values from three groups, mostly of simple oxides on GaN. A change of insulator within one group's values was 0.63 eV off, against 1.03 eV for predicting no change, but among the metal oxides alone it was hardly better than predicting no change. Barriers for electrons failed the same check (1.6 eV off, no better than no change), and oxynitrides, the interface's own dipole and the other properties are unchecked.", "properties": {"barrier for holes": {"bar": "missed, with an error in a change of 0.63 eV, where 0.5 was allowed and predicting no change gives 1.03", "least_change_taken_as_resolved": "0.65 eV"}}, "failed": {"barrier for electrons": "an error in a change of 1.63 eV, against a bar of 0.50 and 1.60 for predicting no change"}}, "known_limit": "Against 12 measured cases on GaN and SiC, ten of this method's conduction edges were within about 0.8 eV, as often high as low. MgO's was about 3 eV too low, and that of an oxide of Al and Ti 1.5 eV too high. So a change in the barrier for electrons between insulators was no better than predicting none.", "caveats": ["By our own rule, a cell is partly crystallised if its cations' strongest Bragg peak is over half a perfect crystal's. Glassy ones have 0.15 to 0.4 of it, and some lie between.", "The hybrid's gaps of these glasses can miss those of real films by about 2 eV either way. Silica's is 9.9 eV against a measured 8.9 (Afanas'ev and Stesmans, 2000), and MgO's barriers on GaN are 2.3 eV for holes and 0.1 for electrons, against a measured 1.2 and 2.8 (Supardan and colleagues, 2019)."], "quench_ps": 14.4, "partly_crystallised": false, "density_g_cm3": 4.658, "optical_permittivity_zz": 4.179, "gap_ev": {"r2scan": 3.249, "hse06": 4.254, "dielectric_dependent_pbe0": 4.896, "dielectric_dependent_pbe0_with_vibrations": 4.588}, "cations": {"In": {"anions_around": 5.154, "median_bond_angstrom": 2.152}, "Sc": {"anions_around": 5.806, "median_bond_angstrom": 2.121}}, "largest_force_left_ev_angstrom": 0.028, "structure_from_learned_potential": {"lattice_angstrom": [[11.213, 0.0, 0.0], [0.0, 11.213, 0.0], [0.0, 0.0, 11.213]], "sites_fractional": [["Sc", 0.0314, 0.5158, 0.6906], ["O", 0.882, 0.1093, 0.4883], ["O", 0.0652, 0.0154, 0.6239], ["Sc", 0.0576, 0.5619, 0.2091], ["In", 0.0074, 0.3444, 0.4133], ["Sc", 0.0336, 0.0142, 0.4382], ["O", 0.5789, 0.7681, 0.7827], ["Sc", 0.7798, 0.3157, 0.1456], ["Sc", 0.435, 0.279, 0.6336], ["O", 0.2059, 0.9738, 0.3993], ["In", 0.5568, 0.5508, 0.7426], ["O", 0.1865, 0.4936, 0.5755], ["Sc", 0.8808, 0.0141, 0.6476], ["In", 0.5125, 0.1916, 0.233], ["Sc", 0.5141, 0.9172, 0.3403], ["In", 0.5964, 0.0443, 0.5546], ["O", 0.155, 0.7524, 0.535], ["Sc", 0.6733, 0.9631, 0.0875], ["Sc", 0.1059, 0.837, 0.6809], ["O", 0.9639, 0.5067, 0.067], ["O", 0.4643, 0.0795, 0.418], ["O", 0.9374, 0.9756, 0.281], ["O", 0.813, 0.6817, 0.866], ["Sc", 0.0173, 0.3892, 0.954], ["O", 0.9311, 0.8567, 0.7469], ["O", 0.2987, 0.1676, 0.5983], ["In", 0.1091, 0.1983, 0.6371], ["O", 0.7174, 0.9329, 0.6584], ["O", 0.1214, 0.6719, 0.7704], ["O", 0.1704, 0.1776, 0.8108], ["O", 0.1058, 0.7303, 0.2893], ["O", 0.155, 0.2834, 0.0279], ["O", 0.6676, 0.2501, 0.3107], ["Sc", 0.3225, 0.0575, 0.7665], ["Sc", 0.5255, 0.6604, 0.4658], ["Sc", 0.2887, 0.1301, 0.4104], ["O", 0.7724, 0.1118, 0.1315], ["O", 0.3621, 0.6703, 0.8358], ["O", 0.5878, 0.5618, 0.9278], ["O", 0.1151, 0.1943, 0.4412], ["Sc", 0.5347, 0.4724, 0.0902], ["O", 0.3282, 0.7617, 0.0422], ["O", 0.3559, 0.64, 0.3809], ["O", 0.8981, 0.2816, 0.2773], ["Sc", 0.7772, 0.5218, 0.9327], ["Sc", 0.6178, 0.9512, 0.8265], ["O", 0.4242, 0.2089, 0.8033], ["O", 0.4292, 0.6316, 0.6187], ["Sc", 0.813, 0.1257, 0.3188], ["O", 0.1569, 0.4566, 0.8327], ["In", 0.2917, 0.4721, 0.4201], ["O", 0.5988, 0.2962, 0.0915], ["O", 0.6713, 0.6276, 0.6019], ["In", 0.3631, 0.9406, 0.0896], ["O", 0.4343, 0.3708, 0.4759], ["O", 0.9909, 0.0136, 0.9654], ["Sc", 0.2739, 0.808, 0.413], ["O", 0.3717, 0.8375, 0.2589], ["O", 0.7702, 0.9314, 0.9345], ["O", 0.528, 0.6571, 0.1317], ["O", 0.4039, 0.3738, 0.9965], ["O", 0.865, 0.1558, 0.7572], ["O", 0.7452, 0.8248, 0.1708], ["In", 0.5637, 0.2715, 0.9064], ["O", 0.6191, 0.7705, 0.3611], ["O", 0.9284, 0.8622, 0.4882], ["O", 0.0443, 0.7641, 0.0314], ["O", 0.9956, 0.3428, 0.6136], ["O", 0.4096, 0.4726, 0.2215], ["Sc", 0.4948, 0.7226, 0.9524], ["Sc", 0.0056, 0.7016, 0.4481], ["Sc", 0.8177, 0.3208, 0.7003], ["Sc", 0.9167, 0.835, 0.9231], ["O", 0.2113, 0.5614, 0.1051], ["O", 0.6746, 0.3929, 0.8027], ["In", 0.1926, 0.6716, 0.9474], ["Sc", 0.1455, 0.0996, 0.9899], ["O", 0.9088, 0.448, 0.8107], ["In", 0.2725, 0.3661, 0.1505], ["O", 0.4844, 0.9877, 0.7038], ["In", 0.0625, 0.8802, 0.1754], ["O", 0.3087, 0.0403, 0.9426], ["O", 0.7808, 0.3911, 0.5364], ["O", 0.3334, 0.2175, 0.2527], ["In", 0.2831, 0.3243, 0.8676], ["Sc", 0.4224, 0.8084, 0.6855], ["O", 0.518, 0.0158, 0.1788], ["Sc", 0.8373, 0.115, 0.9422], ["O", 0.5324, 0.8958, 0.9808], ["O", 0.9139, 0.633, 0.6039], ["Sc", 0.797, 0.5571, 0.4771], ["O", 0.7224, 0.4994, 0.1171], ["O", 0.4379, 0.8373, 0.5007], ["O", 0.1588, 0.4225, 0.297], ["O", 0.6044, 0.2253, 0.5975], ["Sc", 0.6911, 0.6569, 0.2277], ["O", 0.6378, 0.535, 0.3764], ["O", 0.8657, 0.2909, 0.9895], ["O", 0.6855, 0.9981, 0.3854], ["Sc", 0.7799, 0.7447, 0.7004], ["Sc", 0.3577, 0.6565, 0.1945], ["In", 0.6202, 0.3563, 0.4499], ["O", 0.6539, 0.1144, 0.9023], ["O", 0.4028, 0.4278, 0.7348], ["O", 0.9724, 0.5238, 0.3889], ["Sc", 0.7994, 0.8598, 0.3503], ["O", 0.2674, 0.8888, 0.7297], ["O", 0.8376, 0.6857, 0.3445], ["O", 0.1882, 0.0035, 0.1383], ["Sc", 0.2839, 0.5642, 0.7096]]}, "structure_after_r2scan": {"lattice_angstrom": [[11.152, -0.003, 0.105], [-0.003, 11.307, 0.097], [0.105, 0.097, 11.148]], "sites_fractional": [["Sc", 0.0321, 0.5157, 0.6894], ["O", 0.8807, 0.1068, 0.489], ["O", 0.0644, 0.0133, 0.6244], ["Sc", 0.0567, 0.5629, 0.2091], ["In", 0.0067, 0.3443, 0.4128], ["Sc", 0.0341, 0.0133, 0.4372], ["O", 0.5792, 0.7724, 0.7829], ["Sc", 0.7815, 0.3191, 0.1464], ["Sc", 0.4352, 0.2778, 0.6336], ["O", 0.2089, 0.9746, 0.403], ["In", 0.5559, 0.5472, 0.742], ["O", 0.1877, 0.4994, 0.5739], ["Sc", 0.8802, 0.0148, 0.65], ["In", 0.5148, 0.1907, 0.2331], ["Sc", 0.5139, 0.9185, 0.3423], ["In", 0.5984, 0.0473, 0.5526], ["O", 0.1536, 0.7531, 0.5362], ["Sc", 0.6735, 0.9634, 0.0869], ["Sc", 0.1049, 0.8352, 0.6827], ["O", 0.9643, 0.5012, 0.0708], ["O", 0.4652, 0.0806, 0.418], ["O", 0.9384, 0.9764, 0.281], ["O", 0.8106, 0.6824, 0.8676], ["Sc", 0.0177, 0.3884, 0.9542], ["O", 0.9293, 0.8554, 0.749], ["O", 0.2973, 0.1693, 0.599], ["In", 0.1052, 0.1959, 0.6389], ["O", 0.717, 0.9342, 0.6573], ["O", 0.1208, 0.6694, 0.7719], ["O", 0.1669, 0.176, 0.8131], ["O", 0.1112, 0.7306, 0.2886], ["O", 0.1552, 0.2829, 0.0289], ["O", 0.6697, 0.2498, 0.3102], ["Sc", 0.3187, 0.0564, 0.7657], ["Sc", 0.5259, 0.662, 0.4648], ["Sc", 0.2881, 0.1312, 0.4111], ["O", 0.7719, 0.1099, 0.1321], ["O", 0.3623, 0.6675, 0.8376], ["O", 0.5872, 0.5616, 0.9257], ["O", 0.1134, 0.1926, 0.4412], ["Sc", 0.5338, 0.4726, 0.0902], ["O", 0.3267, 0.7639, 0.0426], ["O", 0.3579, 0.6414, 0.3821], ["O", 0.9009, 0.2804, 0.2763], ["Sc", 0.7753, 0.521, 0.9298], ["Sc", 0.6157, 0.9546, 0.8265], ["O", 0.423, 0.207, 0.8042], ["O", 0.4305, 0.6334, 0.62], ["Sc", 0.8142, 0.1246, 0.3169], ["O", 0.157, 0.4529, 0.8294], ["In", 0.294, 0.4723, 0.4171], ["O", 0.6009, 0.299, 0.0919], ["O", 0.6714, 0.6299, 0.602], ["In", 0.3636, 0.941, 0.0902], ["O", 0.4358, 0.3705, 0.4751], ["O", 0.9895, 0.0099, 0.972], ["Sc", 0.2737, 0.8084, 0.4126], ["O", 0.3747, 0.8377, 0.258], ["O", 0.769, 0.9347, 0.93], ["O", 0.5287, 0.6564, 0.1302], ["O", 0.4039, 0.3726, 0.9962], ["O", 0.8661, 0.1569, 0.7574], ["O", 0.7546, 0.8242, 0.1641], ["In", 0.5618, 0.2706, 0.9075], ["O", 0.6205, 0.7723, 0.3557], ["O", 0.9272, 0.86, 0.4876], ["O", 0.041, 0.7609, 0.0331], ["O", 0.9968, 0.3437, 0.6136], ["O", 0.406, 0.4742, 0.2227], ["Sc", 0.4958, 0.7232, 0.9514], ["Sc", 0.0072, 0.7015, 0.4482], ["Sc", 0.8192, 0.3218, 0.7003], ["Sc", 0.9107, 0.832, 0.927], ["O", 0.2114, 0.5615, 0.1043], ["O", 0.6734, 0.3921, 0.8007], ["In", 0.193, 0.6743, 0.9481], ["Sc", 0.1433, 0.0993, 0.9943], ["O", 0.9078, 0.4482, 0.8109], ["In", 0.2709, 0.3661, 0.1508], ["O", 0.4825, 0.9884, 0.7026], ["In", 0.0602, 0.879, 0.1725], ["O", 0.3061, 0.0393, 0.9425], ["O", 0.782, 0.3923, 0.5352], ["O", 0.3344, 0.2191, 0.2528], ["In", 0.2824, 0.3212, 0.8684], ["Sc", 0.423, 0.8093, 0.686], ["O", 0.5179, 0.0177, 0.1784], ["Sc", 0.8375, 0.1155, 0.9435], ["O", 0.5328, 0.8948, 0.9827], ["O", 0.9135, 0.6329, 0.6043], ["Sc", 0.7979, 0.5585, 0.477], ["O", 0.722, 0.4998, 0.1154], ["O", 0.4386, 0.8366, 0.4999], ["O", 0.1581, 0.423, 0.2981], ["O", 0.6058, 0.2255, 0.596], ["Sc", 0.6933, 0.6586, 0.2236], ["O", 0.639, 0.5372, 0.3756], ["O", 0.8668, 0.289, 0.989], ["O", 0.686, 0.9966, 0.3835], ["Sc", 0.7798, 0.7471, 0.7], ["Sc", 0.3565, 0.6582, 0.1949], ["In", 0.6226, 0.3578, 0.4478], ["O", 0.6515, 0.1142, 0.9067], ["O", 0.4029, 0.4262, 0.733], ["O", 0.9727, 0.5244, 0.3898], ["Sc", 0.8005, 0.8582, 0.3487], ["O", 0.2662, 0.8869, 0.7326], ["O", 0.8399, 0.6862, 0.3419], ["O", 0.1877, 0.0029, 0.142], ["Sc", 0.2836, 0.5634, 0.7106]]}, "run_times": ["r²SCAN and HSE06 on the channel's crystal in our DFT code (4 atoms): 11 s on 16 vCPUs (Intel Xeon).", "melt and quench of the insulator on the channel with PET-MAD, 10 runs (292 atoms): 1,106 to 3,552 s each on 16 vCPUs (AMD EPYC).", "r²SCAN relaxation of the stack in our DFT code, 10 runs (382 atoms): 344 to 831 s each on 16 vCPUs (AMD EPYC).", "melt, quench and vibrations of the glass with PET-MAD, on its energy's gradient, 6 runs (110 atoms): 3,779 to 4,012 s each on 4 vCPUs (AMD EPYC).", "r²SCAN relaxation of the glass in our DFT code, 6 runs (110 atoms): 119 to 626 s each on 16 vCPUs (AMD EPYC, Intel Xeon).", "levels of the glass in our DFT code, once with HSE06 and twice with dielectric-dependent PBE0, 6 runs (110 atoms): 227 to 1,160 s each on 16 vCPUs (AMD EPYC, Intel Xeon)."]}